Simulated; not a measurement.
{"formula": "BaDyFe4O7", "space_group": "P1", "property": "band gap and magnetic moments under pressure", "method": {"name": "r²SCAN+U (U = 2.5 eV on Fe), from cells of slightly less and more volume with the shape and atoms relaxed, at 0 K", "program": "our DFT code", "known_error": "In our tests of r²SCAN on nine mostly stiff crystals without moments, the gap's dE/d ln V was on average 1.0 eV from the measured one and its dE/dP 7 meV per GPa, though a soft crystal's error per GPa can be many times that, and those tests say nothing of a magnet's slopes; none of those tests used our PAW files with 4f in the core."}, "notes": ["With 4f held in the core, the band edges are those of the other electrons, and the real crystal may have a 4f level between them.", "The remaining notes are on the crystal's structure and ground state.", "Dy is calculated as trivalent, with its 4f electrons held in the core, so their moment and levels are left out. Its PAW file is pslibrary's, regenerated with an added f projector that was set by agreement with VASP.", "In our tests on oxides, the gap in r²SCAN with a U missed measured ones by 0.5 eV on average, and was about as often too wide as too narrow.", "r²SCAN+U can choose the wrong magnetic order, or give one to a crystal that really has none.", "With a U, an order of the d orbitals can distort a crystal far more than it really does."], "caution": "Some of these results are doubtful; see the notes after them.", "values": {"gap_slope_with_pressure_meV_per_GPa": null, "gap_slope_with_log_volume_eV": null, "least_direct_gap_slope_with_log_volume_eV": 0.43, "log_moment_slope_with_log_volume": 0.1, "hydrostatic_bulk_modulus_GPa": 108}, "structure": {"cell": {"a": 6.166, "b": 6.319, "c": 6.326, "alpha": 118.41, "beta": 118.28, "gamma": 91.64}, "sites": [["Ba", "1a", 0, 0, 0], ["Dy", "1a", 0.2619, 0.759, 0.4994], ["Fe", "1a", 0.1282, 0.3603, 0.7472], ["Fe", "1a", 0.6144, 0.8694, 0.2494], ["Fe", "1a", 0.6202, 0.3909, 0.7], ["Fe", "1a", 0.6507, 0.3621, 0.2404], ["O", "1a", 0.0023, 0.0027, 0.5671], ["O", "1a", 0.0175, 0.5271, 0.0004], ["O", "1a", 0.0407, 0.4389, 0.4701], ["O", "1a", 0.4431, 0.0303, 0.4478], ["O", "1a", 0.5023, 0.4904, 0.981], ["O", "1a", 0.5359, 0.9899, 0.9817], ["O", "1a", 0.5822, 0.5855, 0.53]], "relaxed_in": "r²SCAN+U (U = 2.5 eV on Fe)", "starting_structure": "a calculated one from the Materials Project"}, "ground_state": {"method": "r²SCAN+U", "program": "our DFT code", "energy_above_hull_meV_per_atom": 50, "band_gap_eV": 1.34, "magnetic_order_without_4f_moments": "ferrimagnetic", "kind_of_order_is_decided_in_this_method": false}, "notes_on_the_results": {"notes": ["With 2% less and more volume (steps of 0.02 in ln V), and the shape and atoms relaxed, in the same magnetic order, the pressure changes by +2.25 and −2.07 GPa, which is a bulk modulus of 108 GPa. Each 1% of volume changes a by 0.60%, b by 0.29% and c by 0.33%, and the angles too.", "The r²SCAN+U gap changes by −31 meV when squeezed and by +41 meV when stretched. Those make no single slope, as the bottom of the conduction bands moves to another k-point when stretched. The squeezed side alone gives a dE/d ln V of 1.54 eV and the stretched side 2.04, and neither counts as a result.", "The least direct gap changes by −5 meV when squeezed and by +12 meV when stretched, so its dE/d ln V is 0.43 eV and its dE/dP is −4.0 meV per GPa. The two sides differ, so that slope is rough.", "The integral of the spin density's size, which is 1.24 μB per atom, changes by −0.20% when squeezed and by +0.20% when stretched, so d ln m/d ln V is 0.10. The net moment doesn't change.", "A slope of under 1 eV in the volume is within the method's error, so even its sign is unsure.", "The remaining notes are on the crystal's structure and ground state.", "The crystal's relaxation began in space group I-4 with 13 atoms in the primitive cell, and didn't keep that symmetry.", "Another structure of this formula, one from the Materials Project in space group P2_1, lies 5 meV per atom below the crystal.", "The lowest calculated mixture of competing phases rests on the fitted energy of Fe, with which that metal's compounds are usually off by 0.1 eV for each of its atoms, and seldom by over 0.3. Alloys and other metal-rich compounds of Fe are left out in r²SCAN+U, and one of them might lower the mixture.", "The magnetic order is undecided, since the lowest states are too close to rank with confidence."]}, "run_times": {"this_property": ["Our DFT code, r²SCAN+U relaxation in a fixed cell, 9 runs (26 atoms, 108 k-points, spin-polarised): from 3.6 min (4 steps) to 9.1 min (9 steps) on 16 vCPUs (AMD EPYC), summing to 64 min.", "Our DFT code, r²SCAN+U single point, 3 runs (13 atoms, 6×6×6 k-mesh, spin-polarised): 27 to 34 s each on 16 vCPUs, summing to 90 s.", "Our DFT code, r²SCAN+U single point with band energies, 3 runs (13 atoms, 6×6×6 k-mesh, spin-polarised): from 48 s (bands at 109 k-points) to 49 s (bands at 108 k-points) on 16 vCPUs (AMD EPYC), summing to 2.4 min.", "Together these used 18 vCPU-hours."]}}